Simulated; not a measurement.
{"formula": "Sr7CaRh2O12", "space_group": "R32", "property": "band gap and magnetic moments under pressure", "method": {"name": "r²SCAN, from cells of slightly less and more volume with the shape and atoms relaxed, at 0 K", "program": "dft", "known_error": "In our tests of r²SCAN on nine mostly stiff crystals without moments, the gap's dE/d ln V was on average 1.0 eV from the measured one and its dE/dP 7 meV per GPa, though a soft crystal's error per GPa can be many times that, and those tests say nothing of a magnet's slopes."}, "notes": ["The remaining notes are on the crystal's structure and ground state.", "r²SCAN can choose the wrong magnetic order, or give one to a crystal that really has none."], "caution": "Some of these results are doubtful; see the notes after them.", "values": {"gap_slope_with_pressure_meV_per_GPa": -9.7, "gap_slope_with_log_volume_eV": 1.05, "least_direct_gap_slope_with_log_volume_eV": 0.94, "log_moment_slope_with_log_volume": 0.13, "hydrostatic_bulk_modulus_GPa": 108}, "structure": {"cell": {"a": 9.723, "c": 11.646}, "sites": [["Sr", "3a", 0, 0, 0], ["Sr", "9d", 0.3672, 0, 0], ["Sr", "9e", 0.635, 0, 0.5], ["Ca", "3b", 0, 0, 0.5], ["Rh", "6c", 0, 0, 0.2536], ["O", "18f", 0.0252, 0.1828, 0.1523], ["O", "18f", 0.025, 0.8445, 0.6436]], "relaxed_in": "r²SCAN", "starting_structure": "a guess, made by putting other elements into another crystal's structure, and relaxing or resizing it with learned potentials"}, "ground_state": {"method": "r²SCAN", "program": "dft", "energy_above_hull_meV_per_atom": 2, "band_gap_eV": 0.12, "magnetic_order": "ferromagnetic"}, "notes_on_the_results": {"notes": ["With 1% less and more volume (steps of 0.01 in ln V), and the shape and atoms relaxed, in the same magnetic order, the pressure changes by +1.10 and −1.05 GPa, which is a bulk modulus of 108 GPa. Each 1% of volume changes a by 0.37% and c by 0.26%.", "The r²SCAN gap changes by −11 meV when squeezed and by +10 meV when stretched, so dE/d ln V is 1.05 eV and dE/dP is −9.7 meV per GPa.", "The least direct gap changes by −9 meV when squeezed and by +9 meV when stretched, so its dE/d ln V is 0.94 eV and its dE/dP is −8.7 meV per GPa.", "The integral of the spin density's size, which is 0.10 μB per atom, changes by −0.13% when squeezed and by +0.13% when stretched, so d ln m/d ln V is 0.13. The net moment doesn't change.", "A slope of under 1 eV in the volume is within the method's error, so even its sign is unsure.", "The remaining notes are on the crystal's structure and ground state.", "A distortion to a lower symmetry strains the crystal by up to 0.8% and shifts atoms by up to 0.04 Å, which is averaged out in the structure that is given.", "Without a U, the gap in r²SCAN of a compound with moments on an open d shell can be several times too narrow.", "The ground state leaves out spin–orbit coupling, which is strong on Rh, and can change or remove the moments, and with them the order and any gap."]}, "run_times": {"this_property": ["r²SCAN relaxation in a fixed cell, 7 runs (22 atoms, 128 k-points, spin-polarised): from 46 s (1 step) to 2.4 min (5 steps) on 16 vCPUs (AMD EPYC), summing to 11 min.", "r²SCAN single point with band energies, 3 runs (22 atoms, 128 k-points, spin-polarised): from 88 s to 97 s (both of those: bands at 132 k-points) on 16 vCPUs (AMD EPYC), summing to 4.7 min.", "Together these used 4.1 vCPU-hours."]}}